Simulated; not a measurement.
{"formula": "ZrNiRhPt", "space_group": "Pmmm", "property": "electric field gradients and quadrupole couplings", "method": {"name": "r²SCAN", "program": "our DFT code", "known_error": "These runs use our DFT code's usual PAW data, as the ground state did."}, "notes": ["The gradients are for atoms at rest. Vzz is the tensor's principal value of largest size. A coupling is the size of eQVzz/h, for the isotope's tabulated quadrupole moment Q (Stone, IAEA, INDC(NDS)-0833, 2021).", "Spin–orbit coupling is left out, which can move the gradients at and beside Pt. In our tests it moved some heavy elements' by next to nothing, and Bi's in Bi₂Se₃ by over half.", "We haven't compared a gradient at Pt with measurement, so the known error doesn't cover it.", "The gradients are those of the magnetic state, whose order, uneven filling of the orbitals or slight distortion can give a site a gradient or an asymmetry that the structure's symmetry forbids. Where it makes a site's atoms differ, the largest is given. An NQR line leaves out the hyperfine field of that order, which would split it.", "The remaining notes are on the crystal's structure and ground state.", "r²SCAN can give a metal moments that are too large, or that the real one lacks, and can choose the wrong order."], "caution": "Some of these results are doubtful; see the notes after them.", "structure": {"cell": {"a": 3.818, "b": 3.862, "c": 4.025}, "sites": [["Zr", "1a", 0, 0, 0], ["Ni", "1g", 0, 0.5, 0.5], ["Rh", "1f", 0.5, 0.5, 0], ["Pt", "1d", 0.5, 0, 0.5]], "relaxed_in": "r²SCAN", "starting_structure": "a calculated one from the Alexandria database"}, "values": {"sites": {"Zr": {"Vzz_1e21_V_per_m2": 1.66, "asymmetry": 0.93, "isotope": "91Zr", "quadrupole_coupling_size_MHz": 7.08, "highest_NQR_line_MHz": 1.89}, "Ni": {"Vzz_1e21_V_per_m2": -1.17, "asymmetry": 0.66, "isotope": "61Ni", "quadrupole_coupling_size_MHz": 4.59, "highest_NQR_line_MHz": 2.46}, "Rh": {"Vzz_1e21_V_per_m2": -6.63, "asymmetry": 0.6}, "Pt": {"Vzz_1e21_V_per_m2": 12.2, "asymmetry": 0.85, "Vzz_axis": "along a"}}}, "ground_state": {"method": "r²SCAN", "program": "our DFT code", "energy_above_hull_meV_per_atom": 0, "magnetic_order": "ferromagnetic"}, "notes_on_the_results": {"notes": ["By Löwdin's projections in our DFT code, Pt's d orbitals hold 8.94 electrons, and dxy + dx²−y² − (dxz + dyz)/2 − dz² is −0.01, with z along the axis of Vzz. These counts move charge from anions to cations, so they compare only between sites with like neighbours, and to about 0.03 electron. A positive imbalance makes Vzz more positive, but uneven p orbitals, which aren't counted, often outweigh it.", "The gradient at Pt is what is left of large parts that cancel.", "The gradient at Ni is less sure than the known error says. In our repeats of gradients over 0.3 × 10²¹ V/m² that passed our other checks, our DFT code's and VASP's sizes differed by over a quarter at 17 of 48 sites of Ni, against 4% of the sites of most other elements.", "At Zr, Ni and Rh, a coarser mesh of k-points may change the gradient by up to a quarter, or by 0.04 × 10²¹ V/m² where it is small.", "Where the asymmetry is near 1, Vzz's sign and axis say little."]}, "run_times": {"this_property": ["Our DFT code, r²SCAN single point with electric field gradients (4 atoms, 16,758 k-points, spin-polarised): 2.1 min on 16 vCPUs (Intel Xeon).", "Our DFT code, r²SCAN single point with electric field gradients on a coarser k-mesh as a check (4 atoms, 6,300 k-points, spin-polarised): 49 s on 16 vCPUs (Intel Xeon).", "Our DFT code, r²SCAN single point (4 atoms, 3,456 k-points, spin-polarised): 37 s on 16 vCPUs (AMD EPYC).", "Together these used 56 vCPU-minutes."]}}